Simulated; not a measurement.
{"formula": "BaFe2Nb2(PO4)6", "space_group": "R3", "property": "refractive index and optical absorption", "method": {"name": "r²SCAN+U by independent particles, moved to HSE06's gap, without excitons, local fields, phonons or spin–orbit coupling", "program": "dft", "known_error": "We have no test on magnets, and in our tests on 54 other crystals with direct gaps over 1.2 eV, it missed the refractive index measured below the gap by 3% on average."}, "notes": ["In a magnet one shift for all transitions is crude, and those within an ion's own shell, which colour many such crystals, are missing.", "The onsets share the error of HSE06's gap. In our tests on 44 magnetic insulators of 3d metals, HSE06 missed the measured gap, mostly an edge of absorption, by 0.7 eV on average, and was usually too wide.", "Coordinates of k are in the reciprocal axes of the conventional cell.", "The remaining notes are on the crystal's structure and ground state.", "In our tests on oxides, the gap in r²SCAN with a U missed measured ones by 0.5 eV on average, and was about as often too wide as too narrow.", "r²SCAN+U can choose the wrong magnetic order, or give one to a crystal that really has none."], "caution": "The crystal's structure or ground state is in some doubt; see the notes after the results.", "structure": {"cell": {"a": 8.392, "c": 23.527}, "sites": [["Ba", "3a", 0, 0, -0.0006], ["Fe", "3a", 0, 0, 0.1477], ["Fe", "3a", 0, 0, 0.6463], ["Nb", "3a", 0, 0, 0.3474], ["Nb", "3a", 0, 0, 0.8472], ["P", "9b", 0.0068, 0.2898, 0.7444], ["P", "9b", 0.0068, 0.721, 0.2462], ["O", "9b", -0.0014, 0.8151, 0.9012], ["O", "9b", 0.0684, 0.2184, 0.3933], ["O", "9b", 0.0314, 0.8255, 0.1922], ["O", "9b", 0.0841, 0.2271, 0.6969], ["O", "9b", 0.1807, 0.73, 0.2657], ["O", "9b", 0.136, 0.4913, 0.7573], ["O", "9b", 0.1587, 0.4658, 0.4662], ["O", "9b", 0.1914, 0.7422, 0.9626]], "relaxed_in": "r²SCAN+U (U = 2.5 eV on Fe)", "starting_structure": "a calculated one from the Materials Project"}, "values": {"refractive_index_at_long_wavelengths": 1.79, "electronic_permittivity": 3.22, "refractive_index_at_589_nm": 1.84, "refractive_index_at_589_nm_by_polarisation": {"across c": 1.83, "along c": 1.86}, "birefringence_at_long_wavelengths": 0.026, "birefringence_at_589_nm": 0.027, "abbe_number": 23, "onset_of_direct_absorption_at_1_per_μm_eV": 4.2, "onset_above_band_gap_eV": 0.03, "onset_of_direct_absorption_at_10_per_μm_eV": 4.42, "direct_absorption_at_589_nm_per_μm": 0, "efficiency_of_an_ideal_solar_cell_0.5_μm_thick_by_direct_absorption_percent": 0.0}, "ground_state": {"method": "r²SCAN+U", "program": "dft", "energy_above_hull_meV_per_atom": 17, "magnetic_order": "ferrimagnetic"}, "notes_on_the_results": {"notes": ["Every transition is moved up by 1.13 eV, which makes the least direct gap 4.17 eV, as in HSE06. That is also its band gap.", "The transition across r²SCAN+U's least direct gap, at the zone-boundary point k = (0, 0.5, 1), is forbidden or nearly so: its Kane energy 2|p|²/m is under 0.01 eV. The first transition at that point whose mean Kane energy is 1 eV or more lies 1.01 eV higher.", "The polarisations' onsets lie close together: their spread, from where one reaches 1 per μm to where all do, is 0.02 eV.", "Up to 11 eV, the mean ε₂, smoothed by 0.1 eV, has peaks of 4.0 at 5.4 eV and 2.1 at 10.3 eV.", "The remaining notes are on the crystal's structure and ground state.", "The crystal lies 17 meV per atom above another structure of this formula, one from the Materials Project in space group P2_1/c.", "Its opposed Fe moments are equal, as in an antiferromagnet, and it counts as ferrimagnetic only because no symmetry relates their sites."]}, "run_times": {"this_property": ["HSE06 single point with band energies (35 atoms, 16 k-points, bands at 3 k-points, spin-polarised): 2.1 min on 16 vCPUs (AMD EPYC).", "r²SCAN+U single point with independent-particle optics (35 atoms, 98 k-points, 249 bands, k·p interpolation between the k-points, spin-polarised): 2.6 min on 16 vCPUs (AMD EPYC).", "r²SCAN+U single point with independent-particle optics (35 atoms, 98 k-points, 1 k-point for the optics, 80 empty bands, spin-polarised): 90 s on 16 vCPUs (AMD EPYC).", "Together these used 1.7 vCPU-hours."]}}